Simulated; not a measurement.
{"formula": "HfPt9Sn2", "space_group": "P4/mmm", "property": "electric field gradients and quadrupole couplings", "method": {"name": "r²SCAN", "program": "dft", "known_error": "These runs use's own PAW data, which differ from the ground state's."}, "notes": ["The gradients are for atoms at rest. Vzz is the tensor's principal value of largest size. A coupling is the size of eQVzz/h, for the isotope's tabulated quadrupole moment Q (Stone, IAEA, INDC(NDS)-0833, 2021). A site's number counts its element's sites in the structure's order.", "Spin–orbit coupling is left out, which can move the gradients at and beside Hf, Pt and Sn. In our tests it moved some heavy elements' by next to nothing, and Bi's in Bi₂Se₃ by over half."], "caution": "Some of these results are doubtful; see the notes after them.", "structure": {"cell": {"a": 4.016, "c": 12.085}, "sites": [["Hf", "1a", 0, 0, 0], ["Pt", "1c", 0.5, 0.5, 0], ["Pt", "2e", 0, 0.5, 0.5], ["Pt", "2h", 0.5, 0.5, 0.3325], ["Pt", "4i", 0, 0.5, 0.1627], ["Sn", "2g", 0, 0, 0.3332]], "relaxed_in": "r²SCAN", "starting_structure": "a calculated one from the Alexandria database"}, "values": {"sites": {"Hf": {"Vzz_1e21_V_per_m2": -0.71, "asymmetry": 0.0, "isotope": "177Hf", "quadrupole_coupling_size_MHz": 58.0, "highest_NQR_line_MHz": 12.4}, "Pt1": {"Vzz_1e21_V_per_m2": -9.85, "asymmetry": 0.0, "Vzz_axis": "along c"}, "Pt2": {"Vzz_1e21_V_per_m2": -17.1, "asymmetry": 0.01, "Vzz_axis": "at right angles to c"}, "Pt3": {"Vzz_1e21_V_per_m2": -17.3, "asymmetry": 0.0, "Vzz_axis": "along c"}, "Pt4": {"Vzz_1e21_V_per_m2": -14.3, "asymmetry": 0.08, "Vzz_axis": "at right angles to c"}, "Sn": {"Vzz_1e21_V_per_m2": 1.41, "asymmetry": 0.0}}}, "ground_state": {"method": "r²SCAN", "program": "dft", "energy_above_hull_meV_per_atom": 0, "magnetic_order": "none"}, "notes_on_the_results": {"notes": ["By Löwdin's projections in the DFT code, Pt2's d orbitals hold 9.08 electrons, and dxy + dx²−y² − (dxz + dyz)/2 − dz² is 0.00, with z along the axis of Vzz; Pt3's d orbitals hold 9.08 electrons, and dxy + dx²−y² − (dxz + dyz)/2 − dz² is 0.00, with z along the axis of Vzz; Pt4's d orbitals hold 9.03 electrons, and dxy + dx²−y² − (dxz + dyz)/2 − dz² is −0.01, with z along the axis of Vzz. These counts move charge from anions to cations, so they compare only between sites with like neighbours, and to about 0.03 electron. A positive imbalance makes Vzz more positive, but uneven p orbitals, which aren't counted, often outweigh it.", "The gradient at Pt1, Pt2, Pt3 and Pt4 is what is left of large parts that cancel.", "At Hf and Sn, a coarser mesh of k-points may change the gradient by up to a quarter, or by 0.04 × 10²¹ V/m² where it is small.", "We haven't compared a gradient at Pt1, Pt2, Pt3 and Pt4 with measurement, so the known error doesn't cover it."]}, "run_times": {"this_property": ["r²SCAN single point with electric field gradients (12 atoms, 968 k-points): 2.6 min on 4 vCPUs (Intel Xeon).", "r²SCAN single point with electric field gradients on a coarser k-mesh as a check (12 atoms, 432 k-points): 43 s on 4 vCPUs (Intel Xeon).", "r²SCAN single point (12 atoms, 432 k-points): 38 s on 4 vCPUs (AMD EPYC).", "Together these used 16 vCPU-minutes."]}}